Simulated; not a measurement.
{"formula": "Cs2Ag2ThSe4", "space_group": "C2/m", "property": "spin–orbit splittings at the band edges", "method": {"name": "r²SCAN with spin–orbit coupling", "program": "dft", "known_error": "In our tests on 11 semiconductors with no atom heavier than tellurium, r²SCAN's split-off energies were typically 5% under the measured ones (in Carrier and Wei, arXiv:cond-mat/0403409), while its gaps are usually too narrow, and its spin splittings have had only one test against measurement (Sakano et al., arXiv:1205.3005)."}, "notes": ["The bands, and so the gap, were made self-consistent with spin–orbit coupling, with no atom moved.", "The crystal has an inversion, which with time reversal keeps every level twofold, so no band's spins are split.", "The remaining notes are on the crystal's structure and ground state.", "r²SCAN+rVV10 puts Cu's and Ag's filled d levels too high, so such a compound's gap is typically 0.6 to 1.1 eV too narrow, and can close."], "structure": {"cell": {"a": 15.749, "b": 4.342, "c": 8.445, "beta": 108.78}, "sites": [["Cs", "4i", 0.1367, 0, 0.5685], ["Ag", "4i", 0.3174, 0, 0.0152], ["Th", "2a", 0, 0, 0], ["Se", "4i", 0.192, 0, 0.1809], ["Se", "4i", 0.4856, 0, 0.2271]], "relaxed_in": "r²SCAN+rVV10", "starting_structure": "a calculated one from the Alexandria database"}, "values": {"r²SCAN_gap_without_the_coupling_eV": 1.56, "r²SCAN_gap_with_the_coupling_eV": 1.55, "valence_top_at": "Γ", "conduction_bottom_at": "Γ", "valence_spin_splitting_meV": 0, "valence_spin_splitting_coefficient_α_eV_Å": 0, "conduction_spin_splitting_meV": 0, "conduction_spin_splitting_coefficient_α_eV_Å": 0}, "ground_state": {"method": "r²SCAN+rVV10", "program": "dft", "energy_above_hull_meV_per_atom": 0, "magnetic_order": "none"}, "notes_on_the_results": {"notes": ["Without the coupling, neither edge is a threefold level that lies clear of the other bands, so no split-off energy is given."]}, "run_times": {"this_property": ["r²SCAN single point, 2 runs (9 atoms): 15 s (36 k-points) and 38 s (144 k-points) on 4 vCPUs (Intel Xeon).", "r²SCAN single point with band energies (9 atoms, 36 k-points, bands at 85 k-points): 12 s on 16 vCPUs (Intel Xeon).", "r²SCAN single point with band energies (9 atoms, 36 k-points, bands at 11 k-points): 16 s on 4 vCPUs (Intel Xeon).", "r²SCAN+SOC single point with band energies (9 atoms, 36 k-points, with a search for the band edges over many further k-points): 9 s on 16 vCPUs (AMD EPYC).", "Together these used 10 vCPU-minutes."]}}